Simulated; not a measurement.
{"formula": "ZnScInTe3", "space_group": "Pnma", "property": "effective masses", "method": {"name": "r²SCAN+rVV10 without spin–orbit coupling or phonons, as the bare bands' conductivity masses, averaged over each edge's carriers at 300 K", "program": "The DFT code and BoltzTraP2 26.3.1", "known_error": "In our tests against HSE06 with spin–orbit coupling, r²SCAN's mean masses were 8% off for the electrons of 12 semiconductors and 13% off for the holes of nine, which were mostly too light."}, "notes": ["A carrier's mass is the harmonic mean over directions.", "The distance to the next band is the least at one k-point, among the states within 0.1 eV of the edge.", "Spin–orbit coupling on its heavy atoms can change the masses markedly.", "Coordinates of k are in the reciprocal axes of the conventional cell.", "The remaining notes are on the crystal's structure and ground state.", "Without spin–orbit coupling, a narrow gap in r²SCAN+rVV10 of a compound of Sb, Te, Hg or Tl can be too wide as well as too narrow."], "values": {"electron_mass_mₑ": 0.6, "electron_masses_by_direction_mₑ": {"along b": 0.5, "along c": 0.6, "along a": 0.77}, "electron_density_of_states_mass_mₑ": 1.6, "effective_density_of_conduction_states_at_300_K_per_cm3": 5e+19, "conduction_bottom_at": "zone-boundary point k = (0, 0.5, 0.5)", "distance_to_the_next_conduction_band_eV": 0.0, "hole_mass_mₑ": 0.49, "hole_masses_by_direction_mₑ": {"along c": 0.34, "along b": 0.48, "along a": 1.0}, "hole_density_of_states_mass_mₑ": 1.1, "effective_density_of_valence_states_at_300_K_per_cm3": 2.8e+19, "valence_top_at": "near k = (0, 0, 0.39)", "distance_to_the_next_valence_band_eV": 0.0}, "structure": {"cell": {"a": 11.029, "b": 4.194, "c": 14.915}, "sites": [["Zn", "4c", 0.2454, 0.25, 0.2149], ["Sc", "4c", 0.0069, 0.25, 0.749], ["In", "4c", 0.2588, 0.25, 0.5076], ["Te", "4c", 0.0475, 0.25, 0.1173], ["Te", "4c", 0.2562, 0.25, 0.8254], ["Te", "4c", 0.4406, 0.25, 0.1153]], "relaxed_in": "r²SCAN+rVV10", "starting_structure": "a calculated one from the Open Quantum Materials Database"}, "ground_state": {"method": "r²SCAN+rVV10", "program": "dft", "energy_above_hull_meV_per_atom": 40, "magnetic_order": "none"}, "notes_on_the_results": {"notes": ["Two bands meet at the conduction bottom, to within 5 meV."]}, "run_times": {"this_property": ["r²SCAN+rVV10 single point with band energies, 7 runs (24 atoms, 40 k-points): from 10 s (bands at 1 k-point) to 2.2 min (bands at 320 k-points) on 16 vCPUs, summing to 7.4 min.", "BoltzTraP2, band interpolation and Boltzmann transport (24 atoms, 12 bands, 633 irreducible k-points): 12 s on 4 vCPUs (AMD EPYC).", "Together these used 2.0 vCPU-hours."]}}